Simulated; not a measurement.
{"formula": "CsNI", "space_group": "C2/m", "property": "refractive index and optical absorption", "method": {"name": "r²SCAN+rVV10 by independent particles, moved to HSE06's gap, without excitons, local fields, phonons or spin–orbit coupling", "program": "dft", "known_error": "In our tests on 54 crystals with direct gaps over 1.2 eV, it missed the refractive index measured below the gap by 3% on average, while Abbe numbers were about a quarter too high, and absorption near the edge was often only half the measured."}, "notes": ["If p, d or f levels of I form a band edge, spin–orbit coupling mixes them, which can brighten a weak or forbidden transition, though not one that parity forbids.", "The onsets rest on HSE06's gap, which is too narrow in such halides, and leave out excitons, which lower a real edge and so take back part of that error. In our tests on five, that gap lay from 1.5 eV under the measured edge of absorption to 0.3 above it.", "The remaining notes are on the crystal's structure and ground state.", "The gap in r²SCAN+rVV10 is typically 20 to 30% too narrow, by our tests.", "With spin–orbit coupling a gap in r²SCAN+rVV10 is usually too narrow, so it needn't be nearer the real one than the gap without."], "caution": "Some of these results are doubtful; see the notes after them.", "structure": {"cell": {"a": 20.119, "b": 5.376, "c": 5.385, "beta": 105.01}, "sites": [["Cs", "4i", 0.1513, 0, 0.1551], ["N", "4i", -0.0052, 0, 0.3953], ["I", "4i", 0.3464, 0, 0.3426]], "relaxed_in": "r²SCAN+rVV10", "starting_structure": "a calculated one from the Alexandria database"}, "values": {"refractive_index_at_long_wavelengths": 1.6, "electronic_permittivity": 2.55, "refractive_index_at_589_nm": 1.62, "refractive_index_at_589_nm_by_polarisation": {"nearly perpendicular to the bc plane": 1.59, "along b": 1.62, "at 5° from c": 1.66}, "birefringence_at_long_wavelengths": 0.058, "birefringence_at_589_nm": 0.06, "abbe_number": 32, "onset_of_direct_absorption_at_1_per_μm_eV": 4.6, "onset_above_band_gap_eV": 0.16, "onset_of_direct_absorption_at_10_per_μm_eV": 6.04, "direct_absorption_at_589_nm_per_μm": 0, "efficiency_of_an_ideal_solar_cell_0.5_μm_thick_by_direct_absorption_percent": 0.0}, "ground_state": {"method": "r²SCAN+rVV10", "program": "dft", "energy_above_hull_meV_per_atom": 72, "magnetic_order": "none"}, "notes_on_the_results": {"notes": ["Every transition is moved up by 1.03 eV, which makes the least direct gap 4.55 eV, as in HSE06. The band gap in HSE06 is 4.43 eV, and without phonons nothing is absorbed between the two.", "The transition across r²SCAN+rVV10's least direct gap, at Γ, is weak: its Kane energy 2|p|²/m is 0.11 eV, as a mean over polarisations. That is summed over the 2 transitions within about 0.03 eV of the lowest. The first transition at that point whose mean Kane energy is 1 eV or more lies 1.18 eV higher.", "The polarisations' onsets lie close together: their spread, from where one reaches 1 per μm to where all do, is 0.08 eV.", "Up to 12 eV, the mean ε₂, smoothed by 0.1 eV, has peaks of 0.49 at 4.8 eV, 2.9 at 7.5 eV, 3.6 at 9.2 eV and 3.6 at 11.1 eV.", "Spin–orbit coupling, which is left out, narrows the least direct gap by 0.34 eV, and may move the onsets by as much.", "The remaining notes are on the crystal's structure and ground state.", "The crystal's relaxation moved far from the starting structure."]}, "run_times": {"this_property": ["HSE06 single point with band energies (6 atoms, 20 k-points, bands at 5 k-points): 12 s on 16 vCPUs (Intel Xeon).", "r²SCAN+rVV10 single point with independent-particle optics (6 atoms, 64 k-points, 78 bands, k·p interpolation between the k-points): 57 s on 4 vCPUs (Intel Xeon).", "r²SCAN+rVV10 single point with independent-particle optics (6 atoms, 64 k-points, 1 k-point for the optics, 21 empty bands): 41 s on 4 vCPUs (Intel Xeon).", "Together these used 9.7 vCPU-minutes."]}}